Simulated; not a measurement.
{"formula": "Zn3In2Se6", "space_group": "R3", "property": "point defect", "of": {"defect": "Mg on In's site", "site": ["In", "3a", 0, 0, 0.1632]}, "method": {"name": "r²SCAN+rVV10 supercell at one k-point, searched from several starting structures in PBEsol, corrected for its size, and set against HSE06's band edges", "program": "VASP 6.6.1, with our DFT code for the band edges and the permittivity, and pydefect 0.10.1 for the correction", "known_error": "Twenty-four acceptors' levels were 0.26 eV from measured ones on average, and mostly too deep, and localised holes were up to 0.8 eV too deep; formation energies were 0.5 eV off for Schottky and Frenkel pairs, nearly all in halides, and a like calculation of neutral oxygen vacancies was 0.8 eV off."}, "notes": ["Only the nearest neighbours are listed, so longer bonds may be left out.", "The remaining notes are on the crystal's structure and ground state.", "The gap in r²SCAN+rVV10 is typically 20 to 30% too narrow, by our tests."], "caution": "Some of these results are doubtful; see the notes after them.", "values": {"host_band_gap_eV": 1.88, "stable_charges": [0, -1], "further_charges_may_be_stable": true, "transition_levels": [{"charges": "0/-1", "above_valence_band_eV": 0.41, "below_conduction_band_eV": 1.47, "kind": "hole localised at the defect"}], "formation_energy_with_fermi_level_at_valence_band_top_eV": {"0": 0.95, "-1": 1.36}, "formation_energy_with_fermi_level_in_mid_gap_eV": 0.42, "growth_for_these_energies": {"favours_the_defect": "most", "chemical_potentials_from_elements_at_0_K_eV": {"Mg": -2.88, "In": -1.65}, "in_equilibrium_with": ["the phases into which the crystal would decompose, in its place", "solid ZnSe from the Materials Project", "solid ZnIn₂Se₄ from the Materials Project", "solid MgSe from the Materials Project", "solid MgSe₂ from the Materials Project"]}, "unpaired_electrons": {"0": 1, "-1": 0}, "capture_of_a_carrier": {"charge_before": 0, "captures": "electron", "zero_phonon_line_eV": 1.47, "relaxation_energy_eV": 0.45, "mean_phonon_energy_meV": 17, "huang_rhys_factor": 26.3, "classical_barrier_to_nonradiative_capture_eV": 0.59, "emission_peak_if_radiative_eV": 1.03, "emission_width_at_300_K_eV": 0.36}}, "structure": {"cell": {"a": 6.956, "c": 19.848}, "sites": [["Zn", "9b", 0.0016, 0.3139, 0], ["In", "3a", 0, 0, 0.1632], ["In", "3a", 0, 0, 0.4964], ["Se", "3a", 0, 0, 0.2957], ["Se", "3a", 0, 0, 0.6279], ["Se", "3a", 0, 0, 0.9503], ["Se", "9b", 0.0363, 0.3699, 0.456]], "relaxed_in": "r²SCAN+rVV10", "starting_structure": "a calculated one, made by putting other elements into a structure from the Materials Project or the Crystallography Open Database and relaxing it with the learned potential PET-OMat"}, "ground_state": {"method": "r²SCAN+rVV10", "program": "our DFT code", "energy_above_hull_meV_per_atom": 19, "magnetic_order": "none"}, "notes_on_the_results": {"notes": ["Charges from +1 to −1 were calculated, in a supercell of 55 atoms whose images lie 10.4 Å apart. There, at one mean-value k-point, away from Γ, VASP relaxed nine defect structures with PBEsol, and then, with r²SCAN+rVV10, the best at each charge that the defect held. A relaxation stops, often at its first step in the second functional, once it is predicted to gain under 4 meV more in the first or 8 meV in the second, and that gain is counted. One that runs out of steps may have up to 50 meV left. The size correction (after Kumagai and Oba) uses a static permittivity of 9.7 to 11.1 by axis. Of two sites it is on the one that is lowest at a charge of −1, by 0.01 eV in PBEsol. Its other charges were started only there, and on another site its levels may differ.", "Aligned by the mean electrostatic potential, HSE06's valence-band top lies 0.30 eV below r²SCAN+rVV10's, and its conduction-band bottom 0.20 eV above r²SCAN+rVV10's, whose gap is 1.38 eV with the supercell's settings. Unless it is said below, a deep level stays put while those edges move, so its depth changes by that edge's shift.", "At the level (0/−1) the hole is localised on a single Se (one with 3 Zn neighbours). Its energy is taken from the orbital that it empties, in the distorted cell with that orbital filled, since r²SCAN would spread it out, and moves with the valence-band top from r²SCAN to HSE06. It isn't known whether the defect can turn positive, since no starting structure put a second hole into the first one's distortion.", "At a charge of −1, it has 4 Se at 2.54 to 2.60 Å, where In had 4 Se at 2.58 to 2.63 Å. At a charge of 0 the defect has the localised hole. 53% of its orbital is on one Se, with 21% in all on two more Se nearby. The first Se's 3 bonds to Zn, of 2.40 Å, lengthen by 0.05 Å. The Se moves 0.35 Å relative to those neighbours.", "These energies put the crystal 19 meV per atom above its competing phases of other formulas, which is within the functional's error, so it is taken as level with them, which narrows the chemical potentials' range or fixes them.", "At a charge of 0 the defect can capture an electron from the conduction-band bottom, which frees 1.47 eV. The atoms then move, by 4.7 amu^½ Å in mass-weighted distance, and give 0.45 eV to phonons, so the emission peaks at 1.03 eV. Of that relaxation, 0.10 eV is the correction for the cell's size, mostly for the ions' polarisation beyond it. The motion and its forces are only those within the cell. By the forces that set off that motion, the phonons' mean energy is 17 meV, and so the Huang–Rhys factor is 26. That makes the band 0.20 eV wide at half its height in the cold, and 0.36 eV at 300 K. The two states' parabolas cross 0.59 eV up, which is the classical barrier to capture without light. Any error in HSE06's gap passes into these energies. Stiff modes rule the phonons' mean energy, so the Huang–Rhys factor is a lower bound. In our tests in GaN, this method's emission peaks were 0.15 to 0.9 eV too low.", "With the Fermi level less than 0.52 eV below the conduction-band bottom its energy is below zero, so it would form until it had pushed the Fermi level back."]}, "run_times": {"this_property": ["Our DFT code, r²SCAN single point, 2 runs (11 atoms): 11 s (50 k-points) and 24 s (162 k-points) on 4 vCPUs (AMD EPYC).", "Our DFT code, r²SCAN single point with band energies, 4 runs (11 atoms): from 11 s (50 k-points, bands at 3 k-points) to 28 s (81 k-points, bands at 4 k-points) on 4 vCPUs, summing to 77 s.", "Our DFT code, HSE06 single point (11 atoms, 4×4×4 k-mesh): 53 s on 16 vCPUs (AMD EPYC).", "Our DFT code, r²SCAN DFPT Γ-point phonons, permittivity and Born charges with their ground state (11 atoms, 98 k-points, further k-points of its own for the field's response): 72 s on 16 vCPUs (AMD EPYC).", "pydefect, finite-size charge corrections, 12 runs: 2 to 5 s each on 4 vCPUs, summing to 33 s.", "Its runs, timed or not, include those on the perfect crystal, and any on an element, but not those behind its hull of competing phases."]}}